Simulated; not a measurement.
{"material": "amorphous InGaZnO₄", "defect": "Cd in place of Zn", "method": "These results are calculated by density functional theory, in the hybrid HSE06 unless a key names another functional. The film is modelled by 6 periodic cells, with no surface, which were chosen from 8 for a low energy and a wide gap. First the learned potential PET-MAD-S 1.6 quenched them from the melt at about 60 K/ps, with springs to keep hot anions from pairing. r²SCAN then aged each by keeping whichever of over 100 local disturbances lowered it, and r²SCAN+rVV10 relaxed it to zero stress. Plain r²SCAN then relaxed its atoms once more. Each site is a random Zn atom of a cell. The film only relaxes about the defect, and isn't melted or annealed with it, so an impurity that was there during growth may be bonded otherwise. Our plane-wave PAW DFT code relaxed each charge at fixed volume and spin, first in r²SCAN (500 eV) from distorted starts and from the neighbouring charges' structures, and then in HSE06 (450 eV) from the best of those, at the k-point (¼, ¼, ¼), with Γ too for the band edges. Spin–orbit coupling and zero-point motion are left out. Charged cells have Kumagai and Oba's correction, and vertical levels that of Gake et al., both in our own code, with the film's dielectric constants from perturbation theory in r²SCAN, at Γ in one to three of its cells.", "known_error": "In our tests, mostly on vacancies, H and main-group guests in oxides and nitrides, a site's thermodynamic level in HSE06 moved by 0.05 eV in VASP at the same structures (root mean square), by 0.2 in a cell four times as large, and by 0.2 with 60% more starts, which moved a mean of six sites by 0.1. Most hardly moved, and a few by 1 eV or more. Those starts moved HSE06's vertical levels by 0.4 eV, and formation energies in both HSE06 and r²SCAN by 0.2, apart from two sites in Si₃N₄. Where we compared them, HSE06's gaps of such cells lay from about 1.5 eV under measured ones (SiO₂ and AlN) to about 1 over (Nb₂O₅), so whether a level near an edge is in a real film's gap isn't settled.", "check_against_measurements": "In HSE06, eleven vertical levels in amorphous oxides were 0.9 eV from measured absorption, photoemission and detrapping energies (root mean square), which misses our bar of 0.6, though an absorption also has the attraction that these leave out. The error in a change was 1.2 eV, against 2.1 for predicting none. HSE06's thermodynamic levels in two silicate glasses failed against redox potentials in melts: under 80% of pairs were in order, and changes were worse than predicting none. A melt compensates each charge and these cells don't, and the errors follow the defect's charge, by about 1 eV for each unit.", "definitions": "A level is the Fermi level at which two relaxed charges are equal in energy, whatever barrier lies between them. A vertical level keeps the atoms of its first charge, and has no attraction between electron and hole. Each method's edges are its own highest filled and lowest empty levels of the same cell with nothing added. They can be tail states, and they and the film's own traps can lie on the miscoordinated atoms that a fast quench leaves. U is the level at which a charge gains an electron less that at which it loses one. It is given only at sites where every carrier is on or beside the defect, and the spin on the Cd changes in both steps with no bond between anions made or broken, so its mean needn't be the difference of the mean levels. A carrier counts as spread if under about half of it lies in a sphere of 15 atoms' volume. So small a cell can't hold a shallow, hydrogen-like state. A state with no unpaired electron is spin-restricted. Each method has its own state of each charge, which is the lowest that it found, except that one with a spread carrier has to be 0.7 eV lower to count, and one with a carrier trapped elsewhere 0.5 eV. Charges that weren't tried can be lower, as the film itself can trap further carriers. A bond is any contact within 0.45 Å of the covalent radii's sum that no third atom bridges at over 80°. Formation energies have the Fermi level at the method's own valence edge, and exchange atoms with hcp Cd and hcp Zn. They leave out what the glass itself gained, where undoing the defect shows a gain. If the Cd held all the change, its formal valence would be the charge plus 2. An atom's spin or share is that in its Voronoi cell.", "charges_tried": ["+1", "0", "−1"], "site": "6 of 6", "place_angstrom": [9.67, 7.8, 5.23], "bonds_of_the_Zn_that_was_there_in_r2scan": "O at 1.88, O at 1.92, O at 1.98, O at 2.06 Å", "the_host_cells_atoms_by_number_of_bonds_in_r2scan": {"Ga": {"4": 10, "5": 4, "6": 1}, "In": {"5": 8, "6": 7}, "O": {"3": 29, "4": 31}, "Zn": {"3": 1, "4": 10, "5": 4}}, "structure_before_relaxing_made_from_the_r2scan_host": {"lattice_angstrom": [[10.852, 0.009, 0.116], [0.005, 11.096, 0.023], [0.115, 0.02, 10.898]], "positions_angstrom": {"Ga1": [1.98, 8.16, 0.97], "Ga2": [5.51, 4.21, 3.62], "Ga3": [10.78, 1.68, 2.45], "Ga4": [3.16, 4.22, 8.77], "Ga5": [2.85, 0.72, 4.8], "Ga6": [7.01, 8.14, 6.9], "Ga7": [9.15, 3.21, 10.74], "Ga8": [-0.01, 5.17, 2.72], "Ga9": [3.76, 7.09, 9.47], "Ga10": [5.55, 5.18, 7.57], "Ga11": [4.86, 7.73, 2.02], "Ga12": [4.9, 6.99, 5.09], "Ga13": [1.64, 10.48, 9.37], "Ga14": [3.97, 1.52, 7.95], "Ga15": [0.06, 2.41, 5.04], "In16": [0.74, 5.44, 10.12], "In17": [9.33, 0.13, 10.84], "In18": [3.83, 9.48, 6.91], "In19": [6.89, 8.58, 10.39], "In20": [1.81, 6.89, 6.87], "In21": [9.7, 8.4, 8.48], "In22": [9.42, 7.43, 0.89], "In23": [0.25, 2.29, 8.01], "In24": [10.63, 9.72, 3.07], "In25": [7.03, 9.74, 2.78], "In26": [8.84, 0.07, 5.67], "In27": [7.78, 1.88, 2.81], "In28": [2.65, 11.22, 1.82], "In29": [6.36, 1.34, 10.68], "In30": [6.59, 5.05, 0.94], "O31": [7.24, 0.03, 4.24], "O32": [2.4, 2.44, 8.46], "O33": [6.36, 2.83, 1.26], "O34": [9.89, 6.07, 4.13], "O35": [5.69, 9.21, 1.35], "O36": [6.45, 10.56, 9.72], "O37": [4.61, 5.48, 9.2], "O38": [4.25, 0.77, 0.54], "O39": [7.52, 0.29, 1.38], "O40": [4.84, 8.38, 10.06], "O41": [3.23, 7.75, 5.34], "O42": [2.32, 6.85, 10.66], "O43": [8.4, 1.73, 9.76], "O44": [2.53, 4.11, 10.57], "O45": [-0.14, 0.96, 6.41], "O46": [4.26, 1.05, 6.19], "O47": [8.71, 8.5, 2.8], "O48": [10.74, 3.49, 9.83], "O49": [7.59, 7.55, 8.59], "O50": [2.96, 8.03, 8.11], "O51": [9.97, 6.67, 9.68], "O52": [7.92, 4.44, 10.33], "O53": [2.38, 10.36, 5.8], "O54": [7.41, 1.24, 6.77], "O55": [4.79, 6.08, 1.21], "O56": [9.07, 9.21, 10.45], "O57": [1.63, 5.49, 5.31], "O58": [1.62, 2.02, 1.53], "O59": [10.26, 9.62, 5.09], "O60": [10.41, 0.04, 1.59], "O61": [4.02, 0.57, 3.37], "O62": [1.85, 5.41, 2.53], "O63": [0.33, 8.14, 1.71], "O64": [2.05, 2.44, 4.96], "O65": [2.31, 9.88, 11.06], "O66": [9.35, 2.55, 1.52], "O67": [4.03, 3.65, 2.54], "O68": [5.84, 9.59, 6.77], "O69": [3.09, 8.12, 2.42], "O70": [3.36, 10.88, 8.65], "O71": [6.24, 2.58, 4.07], "O72": [5.53, 6.85, 6.8], "O73": [7.85, 7.39, 5.49], "O74": [10.42, 3.55, 6.54], "O75": [10.58, 7.14, 6.85], "O76": [5.79, 7.75, 3.66], "O77": [4.19, 3.95, 7.16], "O78": [1.3, 11.23, 3.43], "O79": [8.48, 9.68, 7.24], "O80": [10.24, 5.44, 1.14], "O81": [9.61, 1.44, 4.08], "O82": [7.25, 4.56, 7.67], "O83": [7.41, 6.98, 0.69], "O84": [0.5, 0.83, 9.68], "O85": [4.46, 5.23, 4.71], "O86": [0.61, 9.52, 8.22], "O87": [7.01, 5.08, 3.0], "O88": [1.76, 5.32, 8.25], "O89": [5.48, 2.07, 8.86], "O90": [0.21, 3.41, 3.37], "Zn91": [6.93, 10.81, 7.91], "Zn92": [4.45, 10.25, 10.31], "Zn93": [3.23, 5.01, 1.14], "Zn94": [7.74, 6.73, 3.68], "Zn95": [10.51, 5.32, 5.87], "Zn96": [1.59, 2.38, 10.54], "Zn97": [7.19, 2.69, 8.01], "Zn98": [2.2, 3.36, 3.05], "Zn99": [2.99, 4.13, 5.66], "Zn100": [5.96, 1.13, 5.34], "Zn101": [0.63, 10.22, 6.4], "Zn102": [4.82, 1.91, 2.2], "Zn103": [8.26, 5.74, 8.96], "Zn104": [2.43, 6.71, 3.83], "Cd105": [9.67, 7.8, 5.23]}}, "gap_in_hse06_ev": 2.77, "gap_in_r2scan_ev": 1.54, "levels": [{"charges": "+1/0", "above_valence_edge_in_hse06_ev": 0.39, "below_conduction_edge_in_hse06_ev": 2.38, "above_valence_edge_in_r2scan_ev": -0.09, "notes_on_hse06": ["Here the spin changes on the atoms beside the Cd, and hardly on the Cd itself."]}, {"charges": "0/−1", "above_valence_edge_in_hse06_ev": null, "below_conduction_edge_in_hse06_ev": null, "notes_on_hse06": ["Here there is no value, as a carrier is spread over the cell at charge −1."]}], "vertical_levels": [{"from_charge": "+1", "to_charge": "0", "above_valence_edge_in_hse06_ev": 1.69, "below_conduction_edge_in_hse06_ev": 1.08}], "states_in_hse06": [{"charge": "+1", "unpaired_electrons": 1, "carriers": "on or beside the defect", "lowest_of_the_charges_tried_at_fermi_levels": "below 0.39 eV", "formation_energy_in_r2scan_ev": 1.52, "correction_included_in_hse06_ev": 0.29, "bonds_of_the_added_Cd": "O at 2.08, O at 2.17, O at 2.18, O at 2.19, O at 2.45 Å", "atoms_with_most_spin": [{"atom": "O73", "spin": 0.9, "from_the_added_atom_angstrom": 2.2, "bonds": "Ga at 1.95, Cd at 2.19, Zn at 2.19 Å"}], "other_minima": [{"uncorrected_energy_over_this_in_hse06_ev": -0.46, "unpaired_electrons": 1, "carriers": "some trapped elsewhere in the film"}, {"uncorrected_energy_over_this_in_hse06_ev": -0.3, "unpaired_electrons": 1, "carriers": "some trapped elsewhere in the film"}], "unpaired_electrons_tried_in_either_method": [1], "starts": {"HSE06": 5, "r²SCAN": 17}, "largest_force_ev_per_angstrom": 0.013, "relaxed_positions_of_atoms_that_moved_over_0.15_angstrom": {"Ga6": [6.91, 8.17, 7.04], "In24": [10.73, 9.84, 3.06], "O34": [9.8, 5.89, 4.1], "O59": [10.29, 9.81, 5.05], "O73": [7.57, 7.26, 5.45], "O79": [8.42, 9.55, 7.15], "O83": [7.46, 6.99, 0.84], "Zn94": [7.65, 6.76, 3.31], "Cd105": [9.65, 7.83, 5.05]}}, {"charge": "0", "unpaired_electrons": 0, "lowest_of_the_charges_tried_at_fermi_levels": "above 0.39 eV", "formation_energy_in_r2scan_ev": 1.43, "bonds_of_the_added_Cd": "O at 2.08, O at 2.10, O at 2.22, O at 2.25, O at 2.48 Å", "other_minima": [{"uncorrected_energy_over_this_in_hse06_ev": 0.19, "unpaired_electrons": 0}], "unpaired_electrons_tried_in_either_method": [0], "starts": {"HSE06": 3, "r²SCAN": 8}, "largest_force_ev_per_angstrom": 0.015, "relaxed_positions_of_atoms_that_moved_over_0.15_angstrom": {"O34": [9.78, 5.9, 4.09], "O47": [8.84, 8.63, 2.82], "O59": [10.34, 9.86, 5.05], "O73": [7.74, 7.1, 5.64], "O76": [5.83, 7.59, 3.71], "O87": [7.0, 4.88, 2.98], "Zn94": [7.65, 6.37, 3.9], "Cd105": [9.59, 7.92, 5.07]}}, {"charge": "−1", "unpaired_electrons": 1, "carriers": "some spread over the cell", "bonds_of_the_added_Cd": "O at 2.09, O at 2.10, O at 2.19, O at 2.24, O at 2.52 Å", "atoms_with_most_spin": [{"atom": "In24", "spin": 0.03, "from_the_added_atom_angstrom": 3.0, "bonds": "O at 2.02, O at 2.04, O at 2.07, O at 2.17, O at 2.36 Å"}], "unpaired_electrons_tried_in_either_method": [1], "starts": {"HSE06": 4, "r²SCAN": 12}, "largest_force_ev_per_angstrom": 0.025, "relaxed_positions_of_atoms_that_moved_over_0.15_angstrom": {"O34": [9.81, 5.91, 4.1], "O59": [10.31, 9.83, 5.05], "O72": [5.41, 6.84, 6.9], "O73": [7.65, 7.16, 5.55]}}]}